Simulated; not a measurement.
{"material": "amorphous Zr₀.₇Ti₀.₃O₂ on GaN", "family": "amorphous insulators on GaN and silicon carbide", "design": {"channel": "GaN", "host": "Zr", "guest": "Ti", "share": 0.3, "nitrogen": 0}, "what": "one periodic stack of amorphous Zr₀.₇Ti₀.₃O₂ and GaN(0001), with two interfaces", "formula": "Ga120Ti11Zr25H18N120O81", "method": "Quenched from the melt with the learned potential PET-MAD, and partly relaxed in r²SCAN with the channel's inner planes held. The barriers use this stack's line-up, HSE06 edges for the channel, and dielectric-dependent PBE0 edges for the vibrating glass. The channel is two mirrored halves, whose backs are capped with hydrogen and face each other across a gap.", "check_against_measurements": {"summary": "Barriers for holes were compared with 18 photoemission values from three groups, mostly of simple oxides on GaN. A change of insulator within one group's values was 0.63 eV off, against 1.03 eV for predicting no change, but among the metal oxides alone it was hardly better than predicting no change. Barriers for electrons failed the same check (1.6 eV off, no better than no change), and oxynitrides, the interface's own dipole and the other properties are unchecked.", "properties": {"barrier for holes": {"bar": "missed, with an error in a change of 0.63 eV, where 0.5 was allowed and predicting no change gives 1.03", "least_change_taken_as_resolved": "0.65 eV"}}, "failed": {"barrier for electrons": "an error in a change of 1.63 eV, against a bar of 0.50 and 1.60 for predicting no change"}}, "known_limit": "Against 12 measured cases on GaN and SiC, ten of this method's conduction edges were within about 0.8 eV, as often high as low. MgO's was about 3 eV too low, and that of an oxide of Al and Ti 1.5 eV too high. So a change in the barrier for electrons between insulators was no better than predicting none.", "caveats": ["By our own rule, a cell is partly crystallised if its cations' strongest Bragg peak is over half a perfect crystal's. Glassy ones have 0.15 to 0.4 of it, and some lie between.", "The hybrid's gaps of these glasses can miss those of real films by about 2 eV either way. Silica's is 9.9 eV against a measured 8.9 (Afanas'ev and Stesmans, 2000), and MgO's barriers on GaN are 2.3 eV for holes and 0.1 for electrons, against a measured 1.2 and 2.8 (Supardan and colleagues, 2019)."], "against_photoemission": "This very pair wasn't compared. In the check's ZrO₂ on GaN, the insulator's conduction edge over the channel's valence edge is 0.32 eV below one group's measured value, and the barrier for holes is 0.75 eV above one group's measured value. This design may miss by another amount.", "quench_ps": 13.8, "partly_crystallised": false, "strongest_bragg_peak_of_the_cations": 0.204, "barriers_ev": {"electrons": 0.873, "holes": 0.949}, "r2scan_gap_at_one_k_point_ev": 2.336, "largest_force_left_ev_angstrom": 0.071, "structure_from_learned_potential": {"lattice_angstrom": [[9.567, 5.524, 0.0], [-9.567, 5.524, 0.0], [0.0, 0.0, 45.681]], "sites_fractional": [["Ga", 0.9956, 0.4997, 0.612], ["Ga", 0.1612, 0.8316, 0.6128], ["Ga", 0.9964, 0.0024, 0.6117], ["Ga", 0.167, 0.3376, 0.6158], ["Ga", 0.3339, 0.6671, 0.6139], ["Ga", 0.3261, 0.1617, 0.6169], ["Ga", 0.4977, 0.502, 0.6175], ["Ga", 0.6635, 0.8313, 0.6133], ["Ga", 0.4962, 0.9979, 0.6155], ["Ga", 0.6611, 0.3277, 0.6154], ["Ga", 0.8319, 0.668, 0.6111], ["Ga", 0.8317, 0.1663, 0.6118], ["N", 0.1658, 0.6664, 0.6001], ["N", 0.3306, 0.9988, 0.6009], ["N", 0.166, 0.1714, 0.6007], ["N", 0.3333, 0.4996, 0.6007], ["N", 0.4988, 0.8347, 0.5999], ["N", 0.494, 0.332, 0.603], ["N", 0.6616, 0.6635, 0.6002], ["N", 0.8283, 0.9981, 0.5988], ["N", 0.6628, 0.1634, 0.6], ["N", 0.8259, 0.4957, 0.5996], ["N", 0.9979, 0.8358, 0.5983], ["N", 0.0007, 0.3346, 0.6], ["Ga", 0.1672, 0.6669, 0.5572], ["Ga", 0.3337, 0.0005, 0.5579], ["Ga", 0.1676, 0.1682, 0.5578], ["Ga", 0.3337, 0.4996, 0.558], ["Ga", 0.5, 0.8341, 0.5574], ["Ga", 0.4988, 0.3334, 0.5589], ["Ga", 0.6649, 0.6657, 0.5574], ["Ga", 0.8324, 0.9994, 0.5566], ["Ga", 0.6656, 0.166, 0.5574], ["Ga", 0.8316, 0.4984, 0.557], ["Ga", 0.0001, 0.8339, 0.5563], ["Ga", 0.001, 0.3334, 0.5572], ["N", 0.0, 0.5, 0.5433], ["N", 0.1667, 0.8333, 0.5433], ["N", 0.0, 0.0, 0.5433], ["N", 0.1667, 0.3333, 0.5433], ["N", 0.3333, 0.6667, 0.5433], ["N", 0.3333, 0.1667, 0.5433], ["N", 0.5, 0.5, 0.5433], ["N", 0.6667, 0.8333, 0.5433], ["N", 0.5, 0.0, 0.5433], ["N", 0.6667, 0.3333, 0.5433], ["N", 0.8333, 0.6667, 0.5433], ["N", 0.8333, 0.1667, 0.5433], ["Ga", 0.0, 0.5, 0.5005], ["Ga", 0.1667, 0.8333, 0.5005], ["Ga", 0.0, 0.0, 0.5005], ["Ga", 0.1667, 0.3333, 0.5005], ["Ga", 0.3333, 0.6667, 0.5005], ["Ga", 0.3333, 0.1667, 0.5005], ["Ga", 0.5, 0.5, 0.5005], ["Ga", 0.6667, 0.8333, 0.5005], ["Ga", 0.5, 0.0, 0.5005], ["Ga", 0.6667, 0.3333, 0.5005], ["Ga", 0.8333, 0.6667, 0.5005], ["Ga", 0.8333, 0.1667, 0.5005], ["N", 0.1667, 0.6667, 0.4865], ["N", 0.3333, 1.0, 0.4865], ["N", 0.1667, 0.1667, 0.4865], ["N", 0.3333, 0.5, 0.4865], ["N", 0.5, 0.8333, 0.4865], ["N", 0.5, 0.3333, 0.4865], ["N", 0.6667, 0.6667, 0.4865], ["N", 0.8333, 1.0, 0.4865], ["N", 0.6667, 0.1667, 0.4865], ["N", 0.8333, 0.5, 0.4865], ["N", 0.0, 0.8333, 0.4865], ["N", 1.0, 0.3333, 0.4865], ["Ga", 0.1667, 0.6667, 0.4436], ["Ga", 0.3333, 1.0, 0.4436], ["Ga", 0.1667, 0.1667, 0.4436], ["Ga", 0.3333, 0.5, 0.4436], ["Ga", 0.5, 0.8333, 0.4436], ["Ga", 0.5, 0.3333, 0.4436], ["Ga", 0.6667, 0.6667, 0.4436], ["Ga", 0.8333, 1.0, 0.4436], ["Ga", 0.6667, 0.1667, 0.4436], ["Ga", 0.8333, 0.5, 0.4436], ["Ga", 0.0, 0.8333, 0.4436], ["Ga", 1.0, 0.3333, 0.4436], ["N", 0.0, 0.5, 0.4296], ["N", 0.1667, 0.8333, 0.4296], ["N", 0.0, 0.0, 0.4296], ["N", 0.1667, 0.3333, 0.4296], ["N", 0.3333, 0.6667, 0.4296], ["N", 0.3333, 0.1667, 0.4296], ["N", 0.5, 0.5, 0.4296], ["N", 0.6667, 0.8333, 0.4296], ["N", 0.5, 0.0, 0.4296], ["N", 0.6667, 0.3333, 0.4296], ["N", 0.8333, 0.6667, 0.4296], ["N", 0.8333, 0.1667, 0.4296], ["Ga", 0.0, 0.5, 0.3868], ["Ga", 0.1667, 0.8333, 0.3868], ["Ga", 0.0, 0.0, 0.3868], ["Ga", 0.1667, 0.3333, 0.3868], ["Ga", 0.3333, 0.6667, 0.3868], ["Ga", 0.3333, 0.1667, 0.3868], ["Ga", 0.5, 0.5, 0.3868], ["Ga", 0.6667, 0.8333, 0.3868], ["Ga", 0.5, 0.0, 0.3868], ["Ga", 0.6667, 0.3333, 0.3868], ["Ga", 0.8333, 0.6667, 0.3868], ["Ga", 0.8333, 0.1667, 0.3868], ["N", 0.1667, 0.6667, 0.3728], ["N", 0.3333, 1.0, 0.3728], ["N", 0.1667, 0.1667, 0.3728], ["N", 0.3333, 0.5, 0.3728], ["N", 0.5, 0.8333, 0.3728], ["N", 0.5, 0.3333, 0.3728], ["N", 0.6667, 0.6667, 0.3728], ["N", 0.8333, 1.0, 0.3728], ["N", 0.6667, 0.1667, 0.3728], ["N", 0.8333, 0.5, 0.3728], ["N", 0.0, 0.8333, 0.3728], ["N", 1.0, 0.3333, 0.3728], ["H", 0.3333, 1.0, 0.3504], ["H", 0.1667, 0.1667, 0.3504], ["H", 0.3333, 0.5, 0.3504], ["H", 0.5, 0.8333, 0.3504], ["H", 0.6667, 0.6667, 0.3504], ["H", 0.6667, 0.1667, 0.3504], ["H", 0.8333, 0.5, 0.3504], ["H", 0.0, 0.8333, 0.3504], ["H", 1.0, 0.3333, 0.3504], ["Ga", 0.0003, 0.5015, 0.0016], ["Ga", 0.1695, 0.8343, 0.0005], ["Ga", 0.0027, 0.0036, 0.9995], ["Ga", 0.17, 0.3355, 0.0028], ["Ga", 0.3343, 0.6682, 0.0025], ["Ga", 0.3366, 0.1702, 0.9991], ["Ga", 0.4976, 0.5008, 0.0002], ["Ga", 0.6698, 0.8356, 0.9978], ["Ga", 0.5021, 0.9997, 0.9985], ["Ga", 0.6682, 0.3405, 0.998], ["Ga", 0.8334, 0.6704, 0.9993], ["Ga", 0.8369, 0.1709, 0.0003], ["N", 0.1677, 0.6696, 0.0151], ["N", 0.336, 0.0029, 0.0132], ["N", 0.1695, 0.1667, 0.0143], ["N", 0.3342, 0.5021, 0.0156], ["N", 0.5048, 0.8353, 0.0139], ["N", 0.5, 0.3348, 0.0139], ["N", 0.6656, 0.6676, 0.0132], ["N", 0.8356, 0.0024, 0.0135], ["N", 0.668, 0.1708, 0.0119], ["N", 0.832, 0.5031, 0.0142], ["N", 0.0033, 0.8376, 0.0136], ["N", 0.0023, 0.336, 0.015], ["Ga", 0.1667, 0.6672, 0.0574], ["Ga", 0.334, 0.0007, 0.0563], ["Ga", 0.1672, 0.1659, 0.0569], ["Ga", 0.334, 0.5004, 0.0577], ["Ga", 0.5017, 0.8342, 0.0565], ["Ga", 0.5001, 0.3334, 0.0565], ["Ga", 0.6666, 0.6671, 0.0562], ["Ga", 0.8335, 0.9999, 0.0564], ["Ga", 0.6666, 0.1675, 0.0558], ["Ga", 0.8324, 0.5003, 0.0566], ["Ga", 0.0004, 0.8339, 0.0565], ["Ga", 0.0001, 0.3336, 0.0573], ["N", 0.0, 0.5, 0.0709], ["N", 0.1667, 0.8333, 0.0709], ["N", 0.0, 0.0, 0.0709], ["N", 0.1667, 0.3333, 0.0709], ["N", 0.3333, 0.6667, 0.0709], ["N", 0.3333, 0.1667, 0.0709], ["N", 0.5, 0.5, 0.0709], ["N", 0.6667, 0.8333, 0.0709], ["N", 0.5, 0.0, 0.0709], ["N", 0.6667, 0.3333, 0.0709], ["N", 0.8333, 0.6667, 0.0709], ["N", 0.8333, 0.1667, 0.0709], ["Ga", 0.0, 0.5, 0.1137], ["Ga", 0.1667, 0.8333, 0.1137], ["Ga", 0.0, 0.0, 0.1137], ["Ga", 0.1667, 0.3333, 0.1137], ["Ga", 0.3333, 0.6667, 0.1137], ["Ga", 0.3333, 0.1667, 0.1137], ["Ga", 0.5, 0.5, 0.1137], ["Ga", 0.6667, 0.8333, 0.1137], ["Ga", 0.5, 0.0, 0.1137], ["Ga", 0.6667, 0.3333, 0.1137], ["Ga", 0.8333, 0.6667, 0.1137], ["Ga", 0.8333, 0.1667, 0.1137], ["N", 0.1667, 0.6667, 0.1277], ["N", 0.3333, 1.0, 0.1277], ["N", 0.1667, 0.1667, 0.1277], ["N", 0.3333, 0.5, 0.1277], ["N", 0.5, 0.8333, 0.1277], ["N", 0.5, 0.3333, 0.1277], ["N", 0.6667, 0.6667, 0.1277], ["N", 0.8333, 1.0, 0.1277], ["N", 0.6667, 0.1667, 0.1277], ["N", 0.8333, 0.5, 0.1277], ["N", 0.0, 0.8333, 0.1277], ["N", 1.0, 0.3333, 0.1277], ["Ga", 0.1667, 0.6667, 0.1706], ["Ga", 0.3333, 1.0, 0.1706], ["Ga", 0.1667, 0.1667, 0.1706], ["Ga", 0.3333, 0.5, 0.1706], ["Ga", 0.5, 0.8333, 0.1706], ["Ga", 0.5, 0.3333, 0.1706], ["Ga", 0.6667, 0.6667, 0.1706], ["Ga", 0.8333, 1.0, 0.1706], ["Ga", 0.6667, 0.1667, 0.1706], ["Ga", 0.8333, 0.5, 0.1706], ["Ga", 0.0, 0.8333, 0.1706], ["Ga", 1.0, 0.3333, 0.1706], ["N", 0.0, 0.5, 0.1846], ["N", 0.1667, 0.8333, 0.1846], ["N", 0.0, 0.0, 0.1846], ["N", 0.1667, 0.3333, 0.1846], ["N", 0.3333, 0.6667, 0.1846], ["N", 0.3333, 0.1667, 0.1846], ["N", 0.5, 0.5, 0.1846], ["N", 0.6667, 0.8333, 0.1846], ["N", 0.5, 0.0, 0.1846], ["N", 0.6667, 0.3333, 0.1846], ["N", 0.8333, 0.6667, 0.1846], ["N", 0.8333, 0.1667, 0.1846], ["Ga", 0.0, 0.5, 0.2274], ["Ga", 0.1667, 0.8333, 0.2274], ["Ga", 0.0, 0.0, 0.2274], ["Ga", 0.1667, 0.3333, 0.2274], ["Ga", 0.3333, 0.6667, 0.2274], ["Ga", 0.3333, 0.1667, 0.2274], ["Ga", 0.5, 0.5, 0.2274], ["Ga", 0.6667, 0.8333, 0.2274], ["Ga", 0.5, 0.0, 0.2274], ["Ga", 0.6667, 0.3333, 0.2274], ["Ga", 0.8333, 0.6667, 0.2274], ["Ga", 0.8333, 0.1667, 0.2274], ["N", 0.1667, 0.6667, 0.2414], ["N", 0.3333, 1.0, 0.2414], ["N", 0.1667, 0.1667, 0.2414], ["N", 0.3333, 0.5, 0.2414], ["N", 0.5, 0.8333, 0.2414], ["N", 0.5, 0.3333, 0.2414], ["N", 0.6667, 0.6667, 0.2414], ["N", 0.8333, 1.0, 0.2414], ["N", 0.6667, 0.1667, 0.2414], ["N", 0.8333, 0.5, 0.2414], ["N", 0.0, 0.8333, 0.2414], ["N", 1.0, 0.3333, 0.2414], ["H", 0.3333, 1.0, 0.2638], ["H", 0.1667, 0.1667, 0.2638], ["H", 0.3333, 0.5, 0.2638], ["H", 0.5, 0.8333, 0.2638], ["H", 0.6667, 0.6667, 0.2638], ["H", 0.6667, 0.1667, 0.2638], ["H", 0.8333, 0.5, 0.2638], ["H", 0.0, 0.8333, 0.2638], ["H", 1.0, 0.3333, 0.2638], ["O", 0.7015, 0.8468, 0.9582], ["O", 0.3412, 0.1719, 0.957], ["O", 0.5092, 0.7707, 0.7773], ["Zr", 0.0364, 0.5851, 0.7904], ["Ti", 0.0338, 0.466, 0.8927], ["Zr", 0.251, 0.7258, 0.8556], ["O", 0.7232, 0.0716, 0.8381], ["O", 0.9429, 0.0775, 0.9098], ["Zr", 0.9755, 0.3272, 0.6817], ["O", 0.0823, 0.7994, 0.7036], ["O", 0.0926, 0.2157, 0.7748], ["O", 0.0503, 0.7048, 0.8588], ["Ti", 0.1426, 0.5268, 0.7291], ["Ti", 0.0717, 0.8598, 0.8363], ["O", 0.1627, 0.022, 0.8118], ["O", 0.4375, 0.4742, 0.9055], ["O", 0.6336, 0.2766, 0.6543], ["Zr", 0.7665, 0.2906, 0.8381], ["O", 0.3711, 0.2121, 0.7762], ["O", 0.1751, 0.8294, 0.9582], ["O", 0.7327, 0.4422, 0.8533], ["O", 0.1529, 0.6502, 0.9115], ["O", 0.8904, 0.5235, 0.9014], ["O", 0.6935, 0.7047, 0.7483], ["Zr", 0.56, 0.6814, 0.8839], ["O", 0.938, 0.6477, 0.7555], ["O", 0.3163, 0.9551, 0.9072], ["Ti", 0.0175, 0.2067, 0.9406], ["Ti", 0.8192, 0.9995, 0.6764], ["Ti", 0.3806, 0.8319, 0.7661], ["O", 0.8361, 0.6682, 0.6515], ["O", 0.1498, 0.0544, 0.7218], ["O", 0.4789, 0.9617, 0.7985], ["O", 0.5836, 0.2343, 0.8168], ["O", 0.9896, 0.5139, 0.9625], ["O", 0.024, 0.0286, 0.9576], ["Zr", 0.193, 0.2244, 0.8125], ["Zr", 0.1151, 0.9801, 0.678], ["Zr", 0.7024, 0.6762, 0.6841], ["O", 0.9451, 0.1388, 0.7015], ["O", 0.5677, 0.7233, 0.7048], ["O", 0.8579, 0.7053, 0.9597], ["Zr", 0.3458, 0.817, 0.9338], ["O", 0.0205, 0.533, 0.7032], ["Ti", 0.3559, 0.1108, 0.878], ["O", 0.7258, 0.6662, 0.9058], ["O", 0.3691, 0.2063, 0.8419], ["O", 0.7734, 0.9895, 0.7507], ["O", 0.876, 0.188, 0.9603], ["O", 0.0418, 0.1669, 0.843], ["O", 0.3074, 0.6179, 0.7051], ["O", 0.6238, 0.5959, 0.8529], ["O", 0.6723, 0.8292, 0.6542], ["Zr", 0.4976, 0.3418, 0.9336], ["O", 0.978, 0.437, 0.7554], ["O", 0.2899, 0.9415, 0.848], ["O", 0.1127, 0.8079, 0.6524], ["Zr", 0.4287, 0.2609, 0.7335], ["O", 0.4605, 0.4811, 0.9602], ["O", 0.005, 0.8375, 0.914], ["O", 0.479, 0.9597, 0.9595], ["O", 0.4885, 0.9837, 0.6566], ["O", 0.1805, 0.3273, 0.9622], ["Zr", 0.3147, 0.5043, 0.9343], ["O", 0.2264, 0.1295, 0.8978], ["Zr", 0.9848, 0.0866, 0.7436], ["Zr", 0.8294, 0.8603, 0.9277], ["Zr", 0.0945, 0.8591, 0.7455], ["Ti", 0.3307, 0.4806, 0.6837], ["O", 0.6474, 0.3655, 0.9585], ["O", 0.9223, 0.8427, 0.8541], ["O", 0.9858, 0.737, 0.8051], ["O", 0.8105, 0.5798, 0.6999], ["Zr", 0.4721, 0.8172, 0.6837], ["Zr", 0.7975, 0.7208, 0.7853], ["O", 0.8552, 0.8688, 0.6967], ["O", 0.4138, 0.7016, 0.9095], ["O", 0.317, 0.6512, 0.9623], ["O", 0.1044, 0.3747, 0.9155], ["Zr", 0.9821, 0.6483, 0.937], ["O", 0.8819, 0.2787, 0.875], ["O", 0.9811, 0.0055, 0.6518], ["O", 0.7199, 0.8834, 0.8881], ["O", 0.7384, 0.832, 0.8094], ["O", 0.9195, 0.4141, 0.8133], ["O", 0.363, 0.4101, 0.8166], ["O", 0.6267, 0.3768, 0.7415], ["O", 0.2103, 0.6668, 0.7588], ["Zr", 0.3792, 0.0761, 0.8063], ["O", 0.4767, 0.1438, 0.7071], ["O", 0.5092, 0.2406, 0.8965], ["O", 0.3804, 0.3866, 0.7094], ["O", 0.4624, 0.8684, 0.7308], ["O", 0.6762, 0.5243, 0.7963], ["Ti", 0.6253, 0.8213, 0.7433], ["O", 0.1477, 0.5169, 0.8628], ["Zr", 0.8241, 0.454, 0.7312], ["Zr", 0.8314, 0.6344, 0.8723], ["Ti", 0.9772, 0.6471, 0.674], ["O", 0.8535, 0.1691, 0.6522], ["O", 0.2774, 0.9322, 0.767], ["Zr", 0.8785, 0.0901, 0.8681], ["O", 0.7897, 0.2895, 0.7021], ["O", 0.4667, 0.7623, 0.8505], ["O", 0.9634, 0.91, 0.7628], ["O", 0.9777, 0.4979, 0.6524], ["O", 0.3614, 0.6741, 0.6534], ["O", 0.6663, 0.0048, 0.6926], ["O", 0.2181, 0.6952, 0.814], ["Ti", 0.609, 0.1541, 0.6823], ["Zr", 0.5948, 0.8804, 0.8182], ["O", 0.5005, 0.5246, 0.6592], ["Zr", 0.5439, 0.4161, 0.8273], ["Zr", 0.1783, 0.9986, 0.9319], ["O", 0.2741, 0.1117, 0.6555], ["O", 0.1293, 0.371, 0.7139], ["O", 0.176, 0.3719, 0.6574]]}, "structure_after_r2scan": {"lattice_angstrom": [[9.567, 5.524, 0.0], [-9.567, 5.524, 0.0], [0.0, 0.0, 45.681]], "sites_fractional": [["Ga", 0.9964, 0.4987, 0.6118], ["Ga", 0.1617, 0.8304, 0.6126], ["Ga", 0.9981, 0.0022, 0.6116], ["Ga", 0.1691, 0.3374, 0.6157], ["Ga", 0.3338, 0.6692, 0.6138], ["Ga", 0.3266, 0.1603, 0.6171], ["Ga", 0.4976, 0.5018, 0.6185], ["Ga", 0.6649, 0.8316, 0.6136], ["Ga", 0.4985, 0.998, 0.6152], ["Ga", 0.6627, 0.328, 0.6159], ["Ga", 0.8324, 0.6674, 0.6121], ["Ga", 0.8336, 0.166, 0.612], ["N", 0.165, 0.6655, 0.5996], ["N", 0.3318, 0.9979, 0.6009], ["N", 0.1674, 0.171, 0.6006], ["N", 0.3348, 0.5014, 0.6011], ["N", 0.5011, 0.835, 0.5996], ["N", 0.4948, 0.3319, 0.6034], ["N", 0.6622, 0.6629, 0.6008], ["N", 0.8296, 0.9979, 0.5989], ["N", 0.6651, 0.1644, 0.6001], ["N", 0.827, 0.4961, 0.5999], ["N", 0.9976, 0.8345, 0.5985], ["N", 0.0022, 0.3342, 0.5999], ["Ga", 0.1671, 0.6668, 0.557], ["Ga", 0.3338, 0.0004, 0.5579], ["Ga", 0.1678, 0.1683, 0.5578], ["Ga", 0.3341, 0.5, 0.5582], ["Ga", 0.5004, 0.8342, 0.5574], ["Ga", 0.4989, 0.3335, 0.5592], ["Ga", 0.665, 0.6655, 0.5578], ["Ga", 0.8324, 0.9993, 0.5567], ["Ga", 0.6659, 0.1662, 0.5575], ["Ga", 0.8316, 0.4988, 0.5572], ["Ga", 0.9997, 0.8335, 0.5565], ["Ga", 0.0013, 0.3335, 0.5572], ["N", 0.0, 0.5, 0.5433], ["N", 0.1667, 0.8333, 0.5433], ["N", 0.0, 0.0, 0.5433], ["N", 0.1667, 0.3333, 0.5433], ["N", 0.3333, 0.6667, 0.5433], ["N", 0.3333, 0.1667, 0.5433], ["N", 0.5, 0.5, 0.5433], ["N", 0.6667, 0.8333, 0.5433], ["N", 0.5, 0.0, 0.5433], ["N", 0.6667, 0.3333, 0.5433], ["N", 0.8333, 0.6667, 0.5433], ["N", 0.8333, 0.1667, 0.5433], ["Ga", 0.0, 0.5, 0.5005], ["Ga", 0.1667, 0.8333, 0.5005], ["Ga", 0.0, 0.0, 0.5005], ["Ga", 0.1667, 0.3333, 0.5005], ["Ga", 0.3333, 0.6667, 0.5005], ["Ga", 0.3333, 0.1667, 0.5005], ["Ga", 0.5, 0.5, 0.5005], ["Ga", 0.6667, 0.8333, 0.5005], ["Ga", 0.5, 0.0, 0.5005], ["Ga", 0.6667, 0.3333, 0.5005], ["Ga", 0.8333, 0.6667, 0.5005], ["Ga", 0.8333, 0.1667, 0.5005], ["N", 0.1667, 0.6667, 0.4865], ["N", 0.3333, 1.0, 0.4865], ["N", 0.1667, 0.1667, 0.4865], ["N", 0.3333, 0.5, 0.4865], ["N", 0.5, 0.8333, 0.4865], ["N", 0.5, 0.3333, 0.4865], ["N", 0.6667, 0.6667, 0.4865], ["N", 0.8333, 1.0, 0.4865], ["N", 0.6667, 0.1667, 0.4865], ["N", 0.8333, 0.5, 0.4865], ["N", 0.0, 0.8333, 0.4865], ["N", 1.0, 0.3333, 0.4865], ["Ga", 0.1667, 0.6667, 0.4436], ["Ga", 0.3333, 1.0, 0.4436], ["Ga", 0.1667, 0.1667, 0.4436], ["Ga", 0.3333, 0.5, 0.4436], ["Ga", 0.5, 0.8333, 0.4436], ["Ga", 0.5, 0.3333, 0.4436], ["Ga", 0.6667, 0.6667, 0.4436], ["Ga", 0.8333, 1.0, 0.4436], ["Ga", 0.6667, 0.1667, 0.4436], ["Ga", 0.8333, 0.5, 0.4436], ["Ga", 0.0, 0.8333, 0.4436], ["Ga", 1.0, 0.3333, 0.4436], ["N", 0.0, 0.5, 0.4296], ["N", 0.1667, 0.8333, 0.4296], ["N", 0.0, 0.0, 0.4296], ["N", 0.1667, 0.3333, 0.4296], ["N", 0.3333, 0.6667, 0.4296], ["N", 0.3333, 0.1667, 0.4296], ["N", 0.5, 0.5, 0.4296], ["N", 0.6667, 0.8333, 0.4296], ["N", 0.5, 0.0, 0.4296], ["N", 0.6667, 0.3333, 0.4296], ["N", 0.8333, 0.6667, 0.4296], ["N", 0.8333, 0.1667, 0.4296], ["Ga", 0.0, 0.5, 0.3868], ["Ga", 0.1667, 0.8333, 0.3868], ["Ga", 0.0, 0.0, 0.3868], ["Ga", 0.1667, 0.3333, 0.3868], ["Ga", 0.3333, 0.6667, 0.3868], ["Ga", 0.3333, 0.1667, 0.3868], ["Ga", 0.5, 0.5, 0.3868], ["Ga", 0.6667, 0.8333, 0.3868], ["Ga", 0.5, 0.0, 0.3868], ["Ga", 0.6667, 0.3333, 0.3868], ["Ga", 0.8333, 0.6667, 0.3868], ["Ga", 0.8333, 0.1667, 0.3868], ["N", 0.1667, 0.6667, 0.3728], ["N", 0.3333, 1.0, 0.3728], ["N", 0.1667, 0.1667, 0.3728], ["N", 0.3333, 0.5, 0.3728], ["N", 0.5, 0.8333, 0.3728], ["N", 0.5, 0.3333, 0.3728], ["N", 0.6667, 0.6667, 0.3728], ["N", 0.8333, 1.0, 0.3728], ["N", 0.6667, 0.1667, 0.3728], ["N", 0.8333, 0.5, 0.3728], ["N", 0.0, 0.8333, 0.3728], ["N", 1.0, 0.3333, 0.3728], ["H", 0.3333, 1.0, 0.3504], ["H", 0.1667, 0.1667, 0.3504], ["H", 0.3333, 0.5, 0.3504], ["H", 0.5, 0.8333, 0.3504], ["H", 0.6667, 0.6667, 0.3504], ["H", 0.6667, 0.1667, 0.3504], ["H", 0.8333, 0.5, 0.3504], ["H", 0.0, 0.8333, 0.3504], ["H", 1.0, 0.3333, 0.3504], ["Ga", 0.0003, 0.5, 0.002], ["Ga", 0.1699, 0.8327, 0.0004], ["Ga", 0.0036, 0.0019, 0.9996], ["Ga", 0.1703, 0.3339, 0.0027], ["Ga", 0.335, 0.6666, 0.0025], ["Ga", 0.3367, 0.1683, 0.9992], ["Ga", 0.4975, 0.4989, 0.0], ["Ga", 0.6708, 0.8342, 0.9977], ["Ga", 0.5025, 0.9978, 0.9985], ["Ga", 0.6684, 0.3391, 0.9982], ["Ga", 0.834, 0.6688, 0.9993], ["Ga", 0.8376, 0.1692, 0.0002], ["N", 0.1686, 0.6684, 0.0151], ["N", 0.3365, 0.0012, 0.0131], ["N", 0.1701, 0.1656, 0.0143], ["N", 0.3345, 0.5005, 0.0156], ["N", 0.5056, 0.8337, 0.0139], ["N", 0.5001, 0.3333, 0.0139], ["N", 0.666, 0.6659, 0.0131], ["N", 0.8364, 0.001, 0.0135], ["N", 0.6686, 0.1694, 0.0118], ["N", 0.8322, 0.5019, 0.0143], ["N", 0.0039, 0.8359, 0.0136], ["N", 0.0027, 0.3343, 0.015], ["Ga", 0.1668, 0.6672, 0.0574], ["Ga", 0.334, 0.0004, 0.0563], ["Ga", 0.1673, 0.1658, 0.0569], ["Ga", 0.3339, 0.5002, 0.0576], ["Ga", 0.5018, 0.834, 0.0565], ["Ga", 0.5, 0.3333, 0.0565], ["Ga", 0.6665, 0.6668, 0.0561], ["Ga", 0.8335, 0.9997, 0.0563], ["Ga", 0.6667, 0.1674, 0.0558], ["Ga", 0.8322, 0.5002, 0.0567], ["Ga", 0.0005, 0.8337, 0.0565], ["Ga", 0.0001, 0.3334, 0.0573], ["N", 0.0, 0.5, 0.0709], ["N", 0.1667, 0.8333, 0.0709], ["N", 0.0, 0.0, 0.0709], ["N", 0.1667, 0.3333, 0.0709], ["N", 0.3333, 0.6667, 0.0709], ["N", 0.3333, 0.1667, 0.0709], ["N", 0.5, 0.5, 0.0709], ["N", 0.6667, 0.8333, 0.0709], ["N", 0.5, 0.0, 0.0709], ["N", 0.6667, 0.3333, 0.0709], ["N", 0.8333, 0.6667, 0.0709], ["N", 0.8333, 0.1667, 0.0709], ["Ga", 0.0, 0.5, 0.1137], ["Ga", 0.1667, 0.8333, 0.1137], ["Ga", 0.0, 0.0, 0.1137], ["Ga", 0.1667, 0.3333, 0.1137], ["Ga", 0.3333, 0.6667, 0.1137], ["Ga", 0.3333, 0.1667, 0.1137], ["Ga", 0.5, 0.5, 0.1137], ["Ga", 0.6667, 0.8333, 0.1137], ["Ga", 0.5, 0.0, 0.1137], ["Ga", 0.6667, 0.3333, 0.1137], ["Ga", 0.8333, 0.6667, 0.1137], ["Ga", 0.8333, 0.1667, 0.1137], ["N", 0.1667, 0.6667, 0.1277], ["N", 0.3333, 1.0, 0.1277], ["N", 0.1667, 0.1667, 0.1277], ["N", 0.3333, 0.5, 0.1277], ["N", 0.5, 0.8333, 0.1277], ["N", 0.5, 0.3333, 0.1277], ["N", 0.6667, 0.6667, 0.1277], ["N", 0.8333, 1.0, 0.1277], ["N", 0.6667, 0.1667, 0.1277], ["N", 0.8333, 0.5, 0.1277], ["N", 0.0, 0.8333, 0.1277], ["N", 1.0, 0.3333, 0.1277], ["Ga", 0.1667, 0.6667, 0.1706], ["Ga", 0.3333, 1.0, 0.1706], ["Ga", 0.1667, 0.1667, 0.1706], ["Ga", 0.3333, 0.5, 0.1706], ["Ga", 0.5, 0.8333, 0.1706], ["Ga", 0.5, 0.3333, 0.1706], ["Ga", 0.6667, 0.6667, 0.1706], ["Ga", 0.8333, 1.0, 0.1706], ["Ga", 0.6667, 0.1667, 0.1706], ["Ga", 0.8333, 0.5, 0.1706], ["Ga", 0.0, 0.8333, 0.1706], ["Ga", 1.0, 0.3333, 0.1706], ["N", 0.0, 0.5, 0.1846], ["N", 0.1667, 0.8333, 0.1846], ["N", 0.0, 0.0, 0.1846], ["N", 0.1667, 0.3333, 0.1846], ["N", 0.3333, 0.6667, 0.1846], ["N", 0.3333, 0.1667, 0.1846], ["N", 0.5, 0.5, 0.1846], ["N", 0.6667, 0.8333, 0.1846], ["N", 0.5, 0.0, 0.1846], ["N", 0.6667, 0.3333, 0.1846], ["N", 0.8333, 0.6667, 0.1846], ["N", 0.8333, 0.1667, 0.1846], ["Ga", 0.0, 0.5, 0.2274], ["Ga", 0.1667, 0.8333, 0.2274], ["Ga", 0.0, 0.0, 0.2274], ["Ga", 0.1667, 0.3333, 0.2274], ["Ga", 0.3333, 0.6667, 0.2274], ["Ga", 0.3333, 0.1667, 0.2274], ["Ga", 0.5, 0.5, 0.2274], ["Ga", 0.6667, 0.8333, 0.2274], ["Ga", 0.5, 0.0, 0.2274], ["Ga", 0.6667, 0.3333, 0.2274], ["Ga", 0.8333, 0.6667, 0.2274], ["Ga", 0.8333, 0.1667, 0.2274], ["N", 0.1667, 0.6667, 0.2414], ["N", 0.3333, 1.0, 0.2414], ["N", 0.1667, 0.1667, 0.2414], ["N", 0.3333, 0.5, 0.2414], ["N", 0.5, 0.8333, 0.2414], ["N", 0.5, 0.3333, 0.2414], ["N", 0.6667, 0.6667, 0.2414], ["N", 0.8333, 1.0, 0.2414], ["N", 0.6667, 0.1667, 0.2414], ["N", 0.8333, 0.5, 0.2414], ["N", 0.0, 0.8333, 0.2414], ["N", 1.0, 0.3333, 0.2414], ["H", 0.3333, 1.0, 0.2638], ["H", 0.1667, 0.1667, 0.2638], ["H", 0.3333, 0.5, 0.2638], ["H", 0.5, 0.8333, 0.2638], ["H", 0.6667, 0.6667, 0.2638], ["H", 0.6667, 0.1667, 0.2638], ["H", 0.8333, 0.5, 0.2638], ["H", 0.0, 0.8333, 0.2638], ["H", 1.0, 0.3333, 0.2638], ["O", 0.7041, 0.8425, 0.9581], ["O", 0.3413, 0.1671, 0.9572], ["O", 0.5062, 0.7547, 0.7762], ["Zr", 0.0409, 0.574, 0.7899], ["Ti", 0.0403, 0.4641, 0.8925], ["Zr", 0.2637, 0.7177, 0.8523], ["O", 0.7324, 0.0593, 0.8372], ["O", 0.9473, 0.0697, 0.91], ["Zr", 0.9875, 0.3234, 0.6814], ["O", 0.0857, 0.7905, 0.7033], ["O", 0.097, 0.1955, 0.7748], ["O", 0.0607, 0.6965, 0.8581], ["Ti", 0.1571, 0.5275, 0.7282], ["Ti", 0.0755, 0.8483, 0.8362], ["O", 0.1698, 0.0074, 0.8116], ["O", 0.4365, 0.4691, 0.9056], ["O", 0.6429, 0.2824, 0.6549], ["Zr", 0.7727, 0.28, 0.8378], ["O", 0.3829, 0.2133, 0.7792], ["O", 0.177, 0.8259, 0.9582], ["O", 0.7412, 0.434, 0.8523], ["O", 0.1561, 0.6383, 0.9133], ["O", 0.8955, 0.5182, 0.9013], ["O", 0.7015, 0.6872, 0.7448], ["Zr", 0.5631, 0.6719, 0.8838], ["O", 0.9371, 0.6312, 0.7559], ["O", 0.3196, 0.951, 0.9076], ["Ti", 0.0183, 0.2007, 0.9407], ["Ti", 0.8259, 0.9983, 0.6761], ["Ti", 0.3898, 0.8314, 0.7646], ["O", 0.8353, 0.6616, 0.6527], ["O", 0.1614, 0.0446, 0.7221], ["O", 0.4892, 0.952, 0.798], ["O", 0.5877, 0.2216, 0.8179], ["O", 0.9882, 0.5086, 0.9629], ["O", 0.0264, 0.0225, 0.9579], ["Zr", 0.2014, 0.2126, 0.8127], ["Zr", 0.117, 0.9729, 0.678], ["Zr", 0.7156, 0.6728, 0.6876], ["O", 0.9558, 0.134, 0.7017], ["O", 0.5861, 0.7336, 0.7047], ["O", 0.8603, 0.7002, 0.9597], ["Zr", 0.3513, 0.8137, 0.9337], ["O", 0.0352, 0.53, 0.7027], ["Ti", 0.3621, 0.1046, 0.8786], ["O", 0.7283, 0.6565, 0.9057], ["O", 0.3711, 0.195, 0.8421], ["O", 0.7797, 0.9731, 0.7501], ["O", 0.8766, 0.1817, 0.9603], ["O", 0.0484, 0.1528, 0.8431], ["O", 0.3281, 0.6086, 0.7057], ["O", 0.626, 0.5832, 0.8531], ["O", 0.6733, 0.8308, 0.6545], ["Zr", 0.497, 0.3372, 0.9339], ["O", 0.9985, 0.4331, 0.755], ["O", 0.3015, 0.9308, 0.8476], ["O", 0.1117, 0.8033, 0.652], ["Zr", 0.4327, 0.2424, 0.7355], ["O", 0.459, 0.4763, 0.9601], ["O", 0.0086, 0.8322, 0.914], ["O", 0.4815, 0.9567, 0.9596], ["O", 0.503, 0.99, 0.656], ["O", 0.18, 0.3237, 0.9622], ["Zr", 0.3135, 0.5009, 0.9339], ["O", 0.2328, 0.1256, 0.8979], ["Zr", 0.9927, 0.0693, 0.7432], ["Zr", 0.8315, 0.8524, 0.9279], ["Zr", 0.1107, 0.8445, 0.7452], ["Ti", 0.3322, 0.4592, 0.6863], ["O", 0.6464, 0.3617, 0.9588], ["O", 0.9242, 0.8285, 0.8536], ["O", 0.9898, 0.7235, 0.8049], ["O", 0.8191, 0.569, 0.7007], ["Zr", 0.4859, 0.8184, 0.6822], ["Zr", 0.8045, 0.7032, 0.7828], ["O", 0.8697, 0.8665, 0.6964], ["O", 0.4203, 0.7, 0.9093], ["O", 0.3201, 0.6485, 0.9623], ["O", 0.1052, 0.3677, 0.9152], ["Zr", 0.9848, 0.6432, 0.9371], ["O", 0.8878, 0.2706, 0.8742], ["O", 0.9844, 0.0014, 0.6515], ["O", 0.7254, 0.8745, 0.8879], ["O", 0.7427, 0.817, 0.8055], ["O", 0.9228, 0.4035, 0.8122], ["O", 0.3659, 0.4017, 0.818], ["O", 0.6345, 0.3574, 0.7424], ["O", 0.2058, 0.6888, 0.7538], ["Zr", 0.3875, 0.0651, 0.8068], ["O", 0.4826, 0.1331, 0.7071], ["O", 0.5136, 0.2385, 0.8965], ["O", 0.3898, 0.3712, 0.7116], ["O", 0.4754, 0.8659, 0.73], ["O", 0.6768, 0.5122, 0.7958], ["Ti", 0.6299, 0.8063, 0.7437], ["O", 0.1584, 0.5144, 0.8629], ["Zr", 0.8308, 0.4409, 0.7314], ["Zr", 0.8325, 0.6237, 0.8719], ["Ti", 0.9813, 0.6402, 0.6737], ["O", 0.8627, 0.1669, 0.6521], ["O", 0.3041, 0.9487, 0.7649], ["Zr", 0.8849, 0.0816, 0.8682], ["O", 0.8016, 0.286, 0.7017], ["O", 0.4746, 0.752, 0.8493], ["O", 0.9737, 0.8917, 0.7612], ["O", 0.9809, 0.4933, 0.6523], ["O", 0.3547, 0.6924, 0.6529], ["O", 0.6781, 0.0106, 0.692], ["O", 0.229, 0.6842, 0.8106], ["Ti", 0.6175, 0.1539, 0.6819], ["Zr", 0.6045, 0.8697, 0.8169], ["O", 0.495, 0.5216, 0.6604], ["Zr", 0.5461, 0.4041, 0.827], ["Zr", 0.18, 0.9939, 0.9319], ["O", 0.2747, 0.108, 0.6555], ["O", 0.1432, 0.3685, 0.713], ["O", 0.1794, 0.3663, 0.6572]]}, "definitions": "The barrier for holes is the channel's valence edge less the insulator's, and that for electrons is the insulator's conduction edge less the channel's. By our own rule, the glass's valence edge passes over one filled level for every 20 anions, which in oxides usually puts it 0.2 to 0.7 eV under the highest, and with nitrogen can put it further. Its conduction edge passes over up to as many empty levels that are spread over fewer than ten atoms.", "run_times": ["r²SCAN and HSE06 on the channel's crystal (4 atoms): 11 s on 16 vCPUs (Intel Xeon).", "melt, quench and vibrations of the glass with PET-MAD, 6 runs (99 atoms): 1,515 to 1,631 s each on 4 vCPUs (AMD EPYC).", "r²SCAN relaxation of the glass in the DFT code, 6 runs (99 atoms): 95 to 451 s each on 16 vCPUs (AMD EPYC, Intel Xeon).", "levels of the glass in the DFT code, once with HSE06 and twice with dielectric-dependent PBE0, 6 runs (99 atoms): 178 to 382 s each on 16 vCPUs (AMD EPYC, Intel Xeon).", "melt and quench of the insulator on the channel with PET-MAD, 10 runs (285 atoms): 731 to 1,541 s each on 16 vCPUs (AMD EPYC, Intel Xeon).", "r²SCAN relaxation of the stack in the DFT code, 10 runs (375 atoms): 369 to 845 s each on 16 vCPUs (AMD EPYC, Intel Xeon)."]}